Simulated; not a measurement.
{"step": "Ta(CH3)2(NH)Cl* → Ta(CH3)(NH)Cl* + CH3*", "face": "ε-TaN(10-11)", "about": "Part of a network of reactions for the thermal atomic layer deposition of TaN on itself. The slab was cut from the crystal at rev-vdW-DF2's lattice (a = 5.210, c = 2.913 Å), and is 9.2 Å thick, with its lowest 58% of atoms held and N outermost. In rev-vdW-DF2 it had the lowest surface energy of 12 endings with the film's own formula, of 4 low-index faces that aren't polar, each in its smallest cell. In rev-vdW-DF2's tests of this slab with Cl, CO and an adatom, a finer k-mesh than the energies' moved an energy of adsorption by up to 0.02 eV (0.7%), a wider cell (where the site was the same) by 0.006 eV (0.3%), and more held layers by 0.03 eV (1.1%), where the percentages are of those energies' mean size. Vibrations are taken on a rigid slab, so by the reduced mass the stretch of a bond to one of its N, other than H's, can be a quarter or more too low. The film is taken to be this form of the crystal, though it may grow in another, or be amorphous.", "method": "Plane-wave PAW DFT in our DFT code. rev-vdW-DF2 made the structures and vibrations, from starts that learned potentials proposed, and r²SCAN+rVV10, optB88-vdW and RPBE are single points on those structures. optB88-vdW is close kin to rev-vdW-DF2, so their agreement shows little, and RPBE has no dispersion, so it binds large fragments too weakly. A star marks what is adsorbed. Each fragment is alone in its cell on a clean face, where a film that grows is crowded and rough. Energies are electronic, with no zero-point energy unless they say so. The slab is Ta48N48, with its lowest 56 atoms held, in a cell of 1.12 nm² by 27.5 Å, with a dipole correction. Its k-mesh is 2×2 shifted for structures and 3×3 shifted for energies, which are extrapolated from a Gaussian smearing of 0.2 eV. Each energy had a search for lower electronic states. rev-vdW-DF2's also tested for a magnet, and the other methods have spin only where it found one. Wavenumbers are with the slab held still, so by the reduced mass the stretch of a bond to one of its atoms is too low, by up to about half where that atom is much the lighter. Reactants and products are each at their lowest found, and apart, from runs that aren't among those timed here. Atoms count as bonded within 1.22 times the sum of their covalent radii plus 0.1 Å, and hollows of different stacking aren't told apart.", "search": "The learned potential PET-MAD began 18 scans and 40 guesses with the bonds half made, and refined the lowest, which it also tried at 24 other places. Another learned potential climbed from 32 copies of the lowest tops. DFT tried 3 of the lowest paths, and a lower one may exist. Moves between sites and conformers are taken to be faster than the step. One calculator jumped between all these structures, which is the likely cause of any warning on its trajectory's energy.", "known_errors": ["Against 15 barriers of small molecules on Ru, Rh, Ir and NiAl, derived from measurements (three are those of functionals that match molecular beams, one of them RPBE), the mean absolute error was 0.41 eV (46% of the mean size) in rev-vdW-DF2, 0.50 (55%) in r²SCAN+rVV10, 0.35 (39%) in optB88-vdW and 0.16 (18%) in RPBE. On average rev-vdW-DF2 put the 7 from the gas 0.56 eV (77%) too low, the 5 splittings on the surface 0.29 eV (31%) too low and the 3 recombinations 0.28 eV (22%) too high. In rev-vdW-DF2, 29 differences between them of over 0.2 eV (0.87 on average) were 58% off, and 86% had the right sign. So rev-vdW-DF2 missed our pass mark (0.2 eV and 25%, with differences under 50% off and 85% right in sign). RPBE met it. Trends between faces are barely tested. No measured case had a halogen, a precursor or a large ligand, or was on Mo or a silicide.", "In all 26 whole reactions that were checked against tabulated enthalpies (of metal halides, carbonyls and RuO₄), all four methods put the way from the gaseous precursor to the film too far uphill, by a mean 1.6 to 1.9 eV a molecule (47% to 57% of the mean size). Their spread doesn't show this error, and how it's shared among the steps is unknown.", "A random 162 steps were searched again on PET-MAD alone, about three times as hard and from another seed. In rev-vdW-DF2 its top was over 0.1 eV lower (about 14% of a typical barrier) in 24, and that much higher in 11. Only 10 of the lower ones were converged saddles that lead to the products, and those were at most 0.5 eV lower.", "As a test of the program alone, VASP made r²SCAN+rVV10 single points on the same structures for 1099 steps of smaller fragments without spin. Its barriers differed from our DFT code's by a mean 0.004 eV (0.6% of their mean size), and by at most 0.03."], "outcome": "The top is a saddle that was converged on DFT's forces, with a negative curvature along its mode. DFT relaxations from its two sides gave the structures before and after it. Those could stop at 0.05 eV/Å, so either may be a shelf and no true minimum.", "top_above_the_reactants_eV": {"rev-vdW-DF2": 0.66, "r²SCAN+rVV10": 0.71, "optB88-vdW": 0.62, "RPBE": 0.63, "range": "0.09 eV, 14% of their mean size (0.09 eV without RPBE)"}, "reaction_energy_eV": {"rev-vdW-DF2": -0.59, "r²SCAN+rVV10": -0.63, "optB88-vdW": -0.61, "RPBE": -0.61, "range": "0.04 eV, 7% of their mean size (0.04 eV without RPBE)", "signs": "agree"}, "rates": {"about": "By transition-state theory, at kT/h over the highest in free energy of the top and the two sides, with no tunnelling, diffusion or count of equivalent paths. Where two fragments meet, a constant is per site, and is to be multiplied by both coverages. The adsorbate's atoms vibrate harmonically on a rigid slab, with imaginary modes and those under 50 cm⁻¹ raised to that, which understates the entropy of what is loosely bound.", "°C": [200, 300, 400], "forward": {"rev-vdW-DF2_zero_point_change_to_the_top_eV": -0.05, "rev-vdW-DF2_prefactor_over_the_top_at_300_°C_per_s": "2.1e+13", "log10_rate_constant_per_s": {"rev-vdW-DF2": [6.7, 7.9, 8.8], "r²SCAN+rVV10": [6.2, 7.5, 8.4], "optB88-vdW": [7.2, 8.3, 9.1], "RPBE": [7.1, 8.3, 9.1], "range": [1.0, 0.8, 0.7], "range_without_RPBE": [1.0, 0.8, 0.7]}}, "backward": {"rev-vdW-DF2_zero_point_change_to_the_top_eV": 0.01, "rev-vdW-DF2_prefactor_over_the_top_at_300_°C_per_s": "4.8e+12", "log10_rate_constant_per_s": {"rev-vdW-DF2": [-0.9, 1.5, 3.2], "r²SCAN+rVV10": [-1.8, 0.7, 2.5], "optB88-vdW": [-0.6, 1.7, 3.4], "RPBE": [-0.7, 1.7, 3.3], "range": [1.2, 1.0, 0.9], "range_without_RPBE": [1.2, 1.0, 0.9]}}}, "in_rev-vdW-DF2": {"apart": {"Ta(CH3)2(NH)Cl*": "Ta to 1 N and 4 Ta; C to 1 Ta; H to 1 Ta; N to 2 Ta", "Ta(CH3)(NH)Cl*": "Ta to 1 N and 4 Ta; C to 1 Ta; H to 1 Ta; N to 2 Ta", "CH3*": "C to 1 Ta"}, "along_the_path": {"before": {"eV_against_the_top_on_the_structures_mesh": -0.64, "parting_Ta1–C6_Å": 2.28, "bonded": "Ta to 1 N and 4 Ta; C to 1 Ta; H to 1 Ta; N to 2 Ta"}, "top": {"eV_against_the_top_on_the_structures_mesh": 0.0, "parting_Ta1–C6_Å": 3.3, "bonded": "Ta to 1 N and 4 Ta; C to 1 Ta; N to 2 Ta"}, "after": {"eV_against_the_top_on_the_structures_mesh": -0.22, "parting_Ta1–C6_Å": 4.06, "bonded": "Ta to 1 N and 4 Ta; C to 2 Ta; N to 2 Ta"}}, "at_the_top": {"bonds_to_the_slab_Å": {"Ta1–N(s)": [2.13], "Ta1–Ta(s)": [2.86, 3.05, 3.3, 3.35], "C6–Ta(s)": [2.25], "N11–Ta(s)": [2.12, 2.36]}, "own_bonds_Å": {"Ta1–C2": 2.16, "Ta1–Cl10": 2.34, "Ta1–N11": 2.04}, "bader_charge_e": -0.76, "bader_charges_e": {"Ta1": 1.81, "C2": -0.44, "C6": -0.5, "Cl10": -0.58, "N11": -1.43}, "work_function_eV": {"clean": 4.28, "with_it": 4.51}, "d_band_centre_of_the_bonded_atoms_when_clean_eV": 0.9, "largest_move_of_a_slab_atom_Å": 0.23, "wavenumbers_cm-1": "149i 52 78 97 105 130 139 143 150 212 231 269 335 376 450 464 519 551 573 583 609 774 888 1123 1162 1340 1354 1357 1367 2767 2881 2941 2963 3003 3012 3327", "structure_Å": "Ta1 0.00 0.00 1.40; C2 1.78 0.94 2.18; H3 2.02 0.29 3.05; H4 2.65 0.95 1.50; H5 1.59 1.96 2.56; C6 -1.19 -3.08 1.56; H7 -2.04 -2.56 2.01; H8 -1.53 -4.13 1.41; H9 -0.39 -3.16 2.32; Cl10 -1.01 -0.33 3.49; N11 -1.38 1.42 0.91; H12 -2.09 1.72 1.60; Ta(s) 0.86 0.22 -1.32; Ta(s) -2.55 0.23 -0.76; Ta(s) -0.41 2.68 -0.48; Ta(s) -0.49 -2.37 -0.46; N(s) 1.19 -1.29 0.19"}}, "run_times": ["a search for a fragment's poses with the learned potential PET-MAD (108 atoms): 1,264 s on 16 vCPUs (AMD EPYC).", "a search for a step's saddles with the learned potential PET-MAD (108 atoms): 1,793 s on 16 vCPUs (AMD EPYC).", "rev-vdW-DF2 search for a saddle and its ends in our DFT code, with the learned potential PET-MAD choosing the steps, 2 runs (108 atoms): 2,374 to 3,034 s each on 16 vCPUs (Intel Xeon).", "rev-vdW-DF2 relaxation of a slab in our DFT code (96 atoms): 72 s on 16 vCPUs (AMD EPYC).", "rev-vdW-DF2 single point on a slab in our DFT code, with a search for lower electronic states, 3 runs (96 to 108 atoms): 88 to 693 s each on 16 vCPUs (AMD EPYC, Intel Xeon).", "r²SCAN+rVV10 single point on a slab in our DFT code, with a search for lower electronic states, 2 runs (96 to 108 atoms): 280 to 852 s each on 16 vCPUs (AMD EPYC, Intel Xeon).", "optB88-vdW single point on a slab in our DFT code, with a search for lower electronic states, 2 runs (96 to 108 atoms): 127 to 145 s each on 16 vCPUs (AMD EPYC, Intel Xeon).", "RPBE single point on a slab in our DFT code, with a search for lower electronic states, 2 runs (96 to 108 atoms): 100 to 103 s each on 16 vCPUs (AMD EPYC, Intel Xeon).", "searches for saddles and their ends with a learned potential, and not DFT (108 atoms): 33 s on one shared H100.", "rev-vdW-DF2 force constants of an adsorbate by finite differences in our DFT code, 2 runs (108 atoms): 2,544 to 2,914 s each on 16 vCPUs (Intel Xeon)."]}